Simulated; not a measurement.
{"formula": "Tl2NiHfO6", "space_group": "R3", "property": "altermagnetism and spin splitting", "method": {"name": "r²SCAN+U (U = 2.4 eV on Ni)", "program": "dft", "known_error": "Its classing of a given order agreed with a second analysis for all 137 antiferromagnets in our tests, so it is as sure as the calculated order and structure."}, "notes": ["These values belong to the calculated collinear order, which may well not be the real one, and another order would have others.", "The values leave out spin–orbit coupling.", "The remaining notes are on the crystal's structure and ground state.", "In our tests on oxides of divalent Mn or Ni, the gap in r²SCAN with a U was mostly too narrow, by up to 1.8 eV.", "r²SCAN+U can choose the wrong magnetic order, or give one to a crystal that really has none."], "values": {"is_altermagnet": false, "largest_spin_moment_within_a_sphere_μB": 1.72}, "structure": {"cell": {"a": 5.504, "c": 14.324}, "sites": [["Tl", "3a", 0, 0, 0], ["Tl", "3a", 0, 0, 0.4908], ["Ni", "3a", 0, 0, 0.7174], ["Hf", "3a", 0, 0, 0.2223], ["O", "9b", 0.0568, 0.709, 0.2928], ["O", "9b", 0.0594, 0.3505, 0.792]], "relaxed_in": "r²SCAN+U (U = 2.4 eV on Ni)", "starting_structure": "a calculated one from the Alexandria database"}, "ground_state": {"method": "r²SCAN+U", "program": "dft", "energy_above_hull_meV_per_atom": 79, "magnetic_order": "antiferromagnetic"}, "notes_on_the_results": {"notes": ["In the calculated order, spins are opposed in 2/3 of the Ni–Ni pairs at 5.50 Å and in 1/3 at 5.74 Å. The real crystal's pattern can be another.", "It isn't an altermagnet, since a translation takes one spin's atoms to the other's, which makes the two spins' bands the same at every k-point. None of the orders that were searched is one.", "The remaining notes are on the crystal's structure and ground state.", "The crystal's relaxation began in space group C2 with 10 atoms in the primitive cell, and didn't keep that symmetry, though it ended within 0.03 Å of some that it had lacked."]}}